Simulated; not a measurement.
{"formula": "CoNiCuGe2", "space_group": "Pmma", "property": "magnetic moments under pressure", "method": {"name": "r²SCAN, from cells of slightly less and more volume with the shape and atoms relaxed, at 0 K", "program": "dft", "known_error": "In our tests of r²SCAN on three strongly magnetic metals, the net moment's fall with pressure was within 12% of the measured one in two of them, but three times too small in YFe₂, and in 29 crystals whose d ln m/d ln V was 1 or more, another meta-GGA found no magnetic order in half, and typically differed by a factor of two in the rest."}, "notes": ["The remaining notes are on the crystal's structure and ground state.", "r²SCAN puts the magnetic metals Cr, Fe and Co too low in energy beside many of their compounds, so one that has been made can seem unstable, most of all where that element is among its competing phases."], "caution": "The crystal's structure or ground state is in some doubt; see the notes after the results.", "values": {"log_moment_slope_with_log_volume": 8.97, "hydrostatic_bulk_modulus_GPa": 156}, "structure": {"cell": {"a": 5.001, "b": 3.825, "c": 6.65}, "sites": [["Co", "2a", 0, 0, 0], ["Ni", "2e", 0.25, 0, 0.3355], ["Cu", "2d", 0, 0.5, 0.5], ["Ge", "2e", 0.25, 0, 0.6927], ["Ge", "2f", 0.25, 0.5, 0.1163]], "relaxed_in": "r²SCAN", "starting_structure": "a calculated one, made by putting other elements into a structure from the Materials Project or the Crystallography Open Database and relaxing it with the learned potential PET-OMat"}, "ground_state": {"method": "r²SCAN", "program": "dft", "energy_above_hull_meV_per_atom": 24, "magnetic_order": "antiferromagnetic"}, "notes_on_the_results": {"notes": ["With 2% less and more volume (steps of 0.02 in ln V), and the shape and atoms relaxed, in the same magnetic order, the pressure changes by +3.27 and −2.95 GPa, which is a bulk modulus of 156 GPa. Each 1% of volume changes a by 0.30%, b by 0.36% and c by 0.34%.", "The integral of the spin density's size, which is 0.20 μB per atom, changes by −19.43% when squeezed and by +16.45% when stretched, so d ln m/d ln V is 8.97.", "The remaining notes are on the crystal's structure and ground state.", "DFT often gives a metal weak moments that the real one lacks, so this one's may not be real."]}, "run_times": {"this_property": ["r²SCAN relaxation in a fixed cell, 10 runs (20 atoms, 360 k-points, spin-polarised): from 51 s (2 steps) to 3.3 min (4 steps) on 16 vCPUs, summing to 17 min."]}}